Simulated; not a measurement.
{"formula": "CsCeCu2As2", "space_group": "P-3m1", "property": "relaxed structure and formation energy", "method": {"name": "r²SCAN", "program": "dft", "known_error": "On compounds other than oxides and halides in our tests, it missed measured formation enthalpies by 0.06 eV per atom and volumes by 1.6% on average. Its competing phases and elements may have used any of our builds. Put on one zero, their energies agreed within 0.13 meV per atom in nine of ten, but about one magnetic run in fifty ended in another state."}, "notes": ["A learned potential took the relaxation's first steps, and DFT finished it. No distortion of lower symmetry was looked for, except any that an order of spins or orbitals brings, so the crystal may be unstable against one.", "The hull is built from a list of measured and predicted phases of these elements, in the same method. Most of those were relaxed by a learned potential and then loosely by DFT, which in a few left the potential's cell as it was.", "In our tests the cohesive energies of 22 transition metals missed by 0.4 eV per atom on average, and a compound carries its elements' errors in proportion.", "The formation energy is relative to bcc Cs, fcc Ce, fcc Cu and black As (not its usual form).", "Our list of phases has no other structure of this formula, so none was compared.", "r²SCAN leaves the 4f electron of trivalent Ce at the Fermi level, which can make an insulator a metal. A partly filled 4f shell has several states in r²SCAN, and a calculation can end in one that is up to 0.1 eV per atom above the lowest.", "r²SCAN can give a metal moments that are too large, or that the real one lacks, and can choose the wrong order.", "The moment on Ce is the spin alone, without the orbital moment, which opposes the spin and is usually larger."], "caution": "Some of these results are doubtful; see the notes after them.", "structure": {"cell": {"a": 4.225, "c": 9.636}, "sites": [["Cs", "1a", 0, 0, 0], ["Ce", "1b", 0, 0, 0.5], ["Cu", "2d", "1/3", "2/3", 0.2968], ["As", "2d", "1/3", "2/3", 0.698]], "relaxed_in": "r²SCAN", "before_relaxation": {"source": "a calculated one from the Alexandria database", "space_group": "P-3m1", "cell": {"a": 4.234, "c": 9.608}, "sites": [["Cs", "1a", 0, 0, 0], ["Ce", "1b", 0, 0, 0.5], ["Cu", "2d", "1/3", "2/3", 0.3045], ["As", "2d", "1/3", "2/3", 0.6956]]}}, "values": {"formation_energy_eV_per_atom": -0.783, "energy_above_hull_meV_per_atom": 0, "cohesive_energy_eV_per_atom": 3.81, "band_gap_eV": 0.0, "states_at_fermi_level_per_eV_per_atom": 0.18, "unenhanced_sommerfeld_coefficient_mJ_per_K2_per_mol_of_atoms": 0.42, "density_g_per_cm3": 6.13, "volume_Å3_per_atom": 24.83, "magnetic_order": "ferromagnetic", "kind_of_order_is_decided_in_this_method": false, "net_moment_μB_per_formula_unit": 1.0, "dimensions_of_bonding": 3, "is_polar": false, "nearest_neighbours_Å": {"Cu–As": 2.44, "Ce–As": 3.1, "Cs–Cu": 3.76}, "neighbours": {"Cs": "6 Cu at 3.76 Å, 6 As at 3.80 Å and 6 Cs at 4.22 Å", "Ce": "6 As at 3.10 Å and 6 Cu at 3.13 Å [CeAs₆ octahedron, angles 86 to 94°]", "Cu": "3 As at 2.44 Å, 3 Ce at 3.13 Å and 3 Cs at 3.76 Å [CuAs₃ trigonal plane]", "As": "3 Cu at 2.44 Å, 3 Ce at 3.10 Å and 3 Cs at 3.80 Å [AsCu₃Ce₃Cs₃ tricapped trigonal prism]"}, "lowest_mixture_of_other_formulas": [{"formula": "CeAs", "space_group": "Fm-3m", "share_of_atoms": 0.333, "formation_energy_eV_per_atom": -1.752, "structure_is_from": "the Materials Project"}, {"formula": "CsAs", "space_group": "P2_12_12_1", "share_of_atoms": 0.333, "formation_energy_eV_per_atom": -0.594, "structure_is_by_analogy": true}, {"formula": "Cu", "share_of_atoms": 0.333}], "energy_above_that_mixture_meV_per_atom": -1}, "notes_on_the_results": {"notes": ["The states at the Fermi level are averaged over about 0.1 eV. Its bands overlap so little that this average may be what gives it most of them, so they and the Sommerfeld coefficient are only rough.", "Through its 6 As, Ce shares edges with 6 Ce and 6 Cu, and corners with 6 Cu. Through its 3 As, Cu shares edges with 3 Ce, and corners with 3 Ce and 6 Cu (Cu–As–Cu 120°). That count leaves out Cs.", "The CsAs in the mixture lies 25 meV per atom below a measured form, which is in space group P-62m (COD 7222736).", "The magnetic order is undecided, since the lowest states are too close to rank with confidence.", "It has no gap, as the valence and conduction bands overlap, by at least 0.15 eV.", "Its bands, in r²SCAN, touch or overlap only slightly, and that functional can close a real gap."]}, "run_times": {"relaxation_and_ground_state": ["The learned potential PET-MAD, first guess at the structure, which DFT may not use (6 atoms): 11 s on 4 vCPUs (AMD EPYC).", "r²SCAN single point, 7 runs: from 8 s (6 atoms, 324 k-points, light settings) to 35 s (12 atoms, 162 k-points, spin-polarised, light settings) on 4 vCPUs (Intel Xeon), summing to 2.5 min.", "r²SCAN single point, 5 runs (spin-polarised): from 15 s (12 atoms, 288 k-points) to 97 s (24 atoms, 144 k-points) on 16 vCPUs, summing to 3.1 min.", "r²SCAN relaxation (6 atoms, 243 k-points, spin-polarised, 6 steps): 12 s on 16 vCPUs (Intel Xeon).", "r²SCAN single point with band energies, 2 runs (6 atoms, 576 k-points, spin-polarised): 19 s (bands at 612 k-points) and 47 s (bands at 192 k-points) on 16 vCPUs.", "r²SCAN single point with band energies (6 atoms, 576 k-points, bands at 15 k-points, spin-polarised): 32 s on 4 vCPUs (Intel Xeon).", "Together these used 84 vCPU-minutes."]}}